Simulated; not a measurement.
{"formula": "CoAs2Te2O10", "space_group": "P-1", "property": "electric field gradients and quadrupole couplings", "method": {"name": "r²SCAN+U (U = 2.3 eV on Co)", "program": "dft", "known_error": "In our tests on 74 crystals, none a known magnet or with a U, 83 quadrupole couplings lay typically 10% from the measured ones, but small ones can be far off, and in four salts with nearly degenerate d orbitals Fe's Mössbauer splittings were mostly 1.6 to 3 times too large."}, "notes": ["The gradients are for atoms at rest. Vzz is the tensor's principal value of largest size. A coupling is the size of eQVzz/h, for the isotope's tabulated quadrupole moment Q (Stone, IAEA, INDC(NDS)-0833, 2021). A site's number counts its element's sites in the structure's order.", "Spin–orbit coupling is left out, which can move the gradients at and beside Te. In our tests it moved some heavy elements' by next to nothing, and Bi's in Bi₂Se₃ by over half.", "The gradients are those of the magnetic state, whose order, uneven filling of the orbitals or slight distortion can give a site a gradient or an asymmetry that the structure's symmetry forbids. Where it makes a site's atoms differ, the largest is given. An NQR line leaves out the hyperfine field of that order, which would split it.", "The remaining notes are on the crystal's structure and ground state.", "In our tests on oxides, the gap in r²SCAN with a U missed measured ones by 0.5 eV on average, and was about as often too wide as too narrow.", "r²SCAN+U can choose the wrong magnetic order, or give one to a crystal that really has none."], "caution": "The crystal's structure or ground state is in some doubt; see the notes after the results.", "structure": {"cell": {"a": 4.759, "b": 6.27, "c": 6.301, "alpha": 88.6, "beta": 68.58, "gamma": 74.76}, "sites": [["Co", "1a", 0, 0, 0], ["As", "2i", 0.3369, 0.8881, 0.3994], ["Te", "2i", 0.262, 0.4106, 0.1947], ["O", "2i", 0.0144, 0.0299, 0.3116], ["O", "2i", 0.2645, 0.62, 0.4171], ["O", "2i", 0.2899, 0.6508, 0.9597], ["O", "2i", 0.358, 0.1673, 0.8693], ["O", "2i", 0.4067, 0.1727, 0.4303]], "relaxed_in": "r²SCAN+U (U = 2.3 eV on Co)", "starting_structure": "a calculated one from the Open Quantum Materials Database"}, "values": {"sites": {"Co": {"Vzz_1e21_V_per_m2": 9.39, "asymmetry": 0.44, "isotope": "59Co", "quadrupole_coupling_size_MHz": 95.4, "highest_NQR_line_MHz": 20.0}, "As": {"Vzz_1e21_V_per_m2": -5.15, "asymmetry": 0.49, "Vzz_axis": "towards a neighbouring O", "isotope": "75As", "quadrupole_coupling_size_MHz": 38.7, "highest_NQR_line_MHz": 20.1}, "Te": {"Vzz_1e21_V_per_m2": -48.3, "asymmetry": 0.31}, "O1": {"Vzz_1e21_V_per_m2": -11.9, "asymmetry": 0.66, "isotope": "17O", "quadrupole_coupling_size_MHz": 7.37, "highest_NQR_line_MHz": 2.06}, "O2": {"Vzz_1e21_V_per_m2": 14.4, "asymmetry": 0.5, "isotope": "17O", "quadrupole_coupling_size_MHz": 8.91, "highest_NQR_line_MHz": 2.56}, "O3": {"Vzz_1e21_V_per_m2": -11.1, "asymmetry": 0.7, "isotope": "17O", "quadrupole_coupling_size_MHz": 6.86, "highest_NQR_line_MHz": 1.91}, "O4": {"Vzz_1e21_V_per_m2": 13.5, "asymmetry": 0.42, "isotope": "17O", "quadrupole_coupling_size_MHz": 8.36, "highest_NQR_line_MHz": 2.43}, "O5": {"Vzz_1e21_V_per_m2": -13.8, "asymmetry": 0.4, "isotope": "17O", "quadrupole_coupling_size_MHz": 8.55, "highest_NQR_line_MHz": 2.49}}}, "ground_state": {"method": "r²SCAN+U", "program": "dft", "energy_above_hull_meV_per_atom": 62, "magnetic_order": "antiferromagnetic"}, "notes_on_the_results": {"notes": ["By Löwdin's projections, As's p orbital along the axis of Vzz holds 0.66 electrons, and the two across it 0.66 each on average. These counts move charge from anions to cations, so they compare only between sites with like neighbours, and to about 0.03 electron. In our tests an imbalance of under 0.2 electron followed the gradient poorly.", "The remaining notes are on the crystal's structure and ground state.", "The electrons with a U may settle in several states, and this is the lowest that a search found in this cell."]}, "run_times": {"this_property": ["r²SCAN+U single point with electric field gradients (30 atoms, 120 k-points, spin-polarised): 89 s on 16 vCPUs (AMD EPYC).", "r²SCAN+U single point (30 atoms, 120 k-points, spin-polarised): 2.2 min on 16 vCPUs (AMD EPYC).", "Together these used 59 vCPU-minutes."]}}